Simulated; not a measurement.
{"property": "how strain changes a hop's barrier", "host": "3C-SiC", "formula": "SiC", "defect": "an interstitial K", "symbol": "K_i", "method": "Plane-wave PAW DFT, in a supercell of 256 sites with one k-point away from Γ, Gaussian smearing of 0.01 eV and no symmetry, at 0 K and without vibrations, dispersion or spin–orbit coupling. The starts are the lowest form and the highest saddle of the lowest path for long-range travel that a search with elastic bands had found in r²SCAN, without strain and with an older build. r²SCAN relaxed the atoms to 0.005 eV/Å without strain, and to 0.01 at each strain of the series. The saddle, to twice those forces, came from a minimum-mode search that tested its curvature and order once but not its ends, and was mostly followed by relaxations across that mode and our own Newton steps along it. HSE06 and PBEsol each moved the atoms again, without strain. Each method has its own lattice and elastic constants, and its cutoff's middle is 450 eV in r²SCAN, 390 eV in HSE06 and 390 eV in PBEsol. Each relaxed cell was searched for lower electronic states, with an open shell's net spin held. A strained one starts from the unstrained structure and magnetic order, so another form may come lower under strain. Dipoles come from the stress less the perfect supercell's, averaged over the defect's own symmetry. Charged formation energies have Kumagai and Oba's correction, with r²SCAN's static permittivity and its slope in the strain. Their dipoles take the band edge's own slope, in place of the program's estimated offset. A barrier is a plain difference of energies.", "known_error": "This kind missed its check against measurements. The main methods missed five measured migration volumes, all small, by 93% of their mean size on average. Only one was in a host with a gap, germanium, where r²SCAN has the right sign but over twice the size. No saddle's anisotropy was checked. A migration volume can depend on the supercell's size, mostly in oxides and Ge. In r²SCAN a larger supercell changed 13 of 77 migration volumes by over 10% and 0.5 Å³, with a median of 19% among those. Ten of them were among the 32 in oxides, and two among the five in Ge.", "definitions": "Strain and stress are positive in tension. The conventional cell's a lies along x and its b in the plane of x and y, and tensors are listed as xx, yy, zz, yz, xz and xy. The elastic dipole is minus the formation energy's slope in the strain, with the atoms' chemical potentials fixed. The relaxation volume is that energy's slope in the pressure, where 1 Å³ is 6.24 meV/GPa. It's the crystal's change of volume at a fixed number of sites. An atom's listed neighbours are only its nearest, and may leave out bonds that are over about a tenth longer. A charged defect's values depend on where its electrons go, and have the Fermi level tied to the valence band's top unless they name the conduction band. Where a strain splits either edge, dipoles and slopes take its mean. The barrier is the saddle's energy over the lowest form's, which needn't lie beside it, and leaves out the defect's formation. The migration dipole is the saddle's less the mean over the lowest form's orientations, and a positive migration volume means that pressure raises the barrier. Under biaxial strain the crystal is a film on the named plane with a free face, and under uniaxial stress a bar along the named direction with free sides, both by linear elasticity. Slopes are for the printed orientation under each equivalent plane or direction. The series takes at each sign the one that lowers the energy most, as if the defect could turn, and does so for the form and the saddle separately, so it gives the easiest copy of this hop, which needn't be enough for long-range travel. The barrier's slopes hold only while a strain splits the lowest form's orientations by less than kT.", "notes": ["By the search, a change of spin on the way could lower the barrier.", "This charge needn't be the stable one at a given Fermi level."], "host_crystal": {"space_group": "F-43m", "a_b_c_Å": {"r²SCAN": [4.357, 4.357, 4.357], "HSE06": [4.349, 4.349, 4.349], "PBEsol": [4.356, 4.356, 4.356]}, "volume_per_atom_Å3": {"r²SCAN": 10.34, "HSE06": 10.28, "PBEsol": 10.33}, "bulk_modulus_GPa": {"r²SCAN": 226, "HSE06": 232, "PBEsol": 221}, "elastic_constants_in_r²SCAN_GPa": {"C11": 413, "C12": 133, "C44": 260}, "band_gap_eV": {"r²SCAN": 1.72, "HSE06": 2.22, "PBEsol": 1.24}, "gap_under_pressure_meV_per_GPa": {"r²SCAN": -2.8, "HSE06": -2.6, "PBEsol": -4.0}}, "lowest_form": {"charge": 1, "net_spin_μB": 2, "structure_in_r²SCAN": {"point_group_within_0.04_Å": "3m", "in_words": "One K lies between the sites, with 1 C at 2.01 Å, 1 Si at 2.15 Å, 3 C at 2.50 Å and 3 Si at 2.66 Å. One C lies between the sites, with 3 Si at 1.87 Å and 1 K at 2.01 Å. One Si lies between the sites, with 3 C at 1.90 Å, 1 K at 2.15 Å and 3 Si at 2.36 Å. A site of C, which in the perfect crystal has 4 neighbours at a mean 1.89 Å, is empty, with 3 Si at 2.06 Å from its middle. A site of Si, which in the perfect crystal has 4 neighbours at a mean 1.89 Å, is empty, with 3 C at 2.02 Å from its middle. The largest moments, in μB, are 0.53 on C, 0.25 on Si and 0.12 on K.", "nearest_atoms_Å": ["C 1.16 -1.16 -1.16", "Si -1.24 1.24 1.24", "K 0.00 0.00 0.00", "Si -0.44 -1.85 -1.85", "Si 1.85 0.44 -1.85", "Si 1.85 -1.85 0.44", "C -1.73 1.73 -0.53", "C 0.53 1.73 1.73", "C -1.73 -0.53 1.73", "Si -2.83 2.83 0.51", "Si -2.83 0.51 2.83", "Si -0.51 2.83 2.83"]}, "Bader_charges_and_volumes_in_r²SCAN": "K +0.55 e and 12.1 Å³; C -2.19 e and 13.1 Å³; Si +2.30 e and 5.5 Å³; the perfect host's C -2.89 e and 16.4 Å³; the perfect host's Si +2.89 e and 4.2 Å³", "elastic_dipole_eV": {"r²SCAN": [28.5, 28.5, 28.5, 17.3, -17.3, -17.3], "HSE06": [28.3, 28.3, 28.3, 17.1, -17.1, -17.1], "PBEsol": [26.1, 26.1, 26.1, 15.5, -15.5, -15.5]}, "relaxation_volume_Å3": {"r²SCAN": 20.2, "HSE06": 19.5, "PBEsol": 18.9}, "relaxation_volume_with_the_Fermi_level_at_the_conduction_band_Å3": {"r²SCAN": 19.7, "HSE06": 19.1, "PBEsol": 18.3}}, "saddle": {"charge": 1, "net_spin_μB": 2, "structure_in_r²SCAN": {"point_group_within_0.04_Å": "m", "in_words": "One K lies between the sites, with 1 C at 2.19 Å, 2 Si at 2.30 to 2.37 Å, 4 C at 2.52 to 2.64 Å and 4 Si at 2.82 to 2.88 Å. One Si lies between the sites, with 3 C at 1.82 to 1.87 Å, 1 K at 2.30 Å and 1 Si at 2.42 Å. One C lies between the sites, with 2 Si at 1.73 Å and 1 K at 2.19 Å. A site of Si, which in the perfect crystal has 4 neighbours at a mean 1.89 Å, is empty, with 3 C at 1.96 to 1.98 Å from its middle. A site of C, which in the perfect crystal has 4 neighbours at a mean 1.89 Å, is empty, with 2 Si at 2.16 Å and 1 Si at 2.57 Å from its middle. The host's other largest moves are Si by 0.69 Å. The largest moments, in μB, are 0.49 on C and 0.24 on Si.", "nearest_atoms_Å": ["Si -1.15 -1.15 -1.12", "C 0.75 0.75 1.67", "K 0.42 0.42 -0.47", "Si 1.76 -0.64 1.85", "Si -0.64 1.76 1.85", "C -1.69 -1.69 0.53", "C 0.51 -1.74 -1.77", "C -1.74 0.51 -1.77", "Si 2.07 2.07 -0.89", "Si -2.82 -2.82 -0.59", "C 2.75 0.56 -1.71", "C 0.56 2.75 -1.71", "Si 1.62 -0.57 -2.83", "Si -0.57 1.62 -2.83"]}, "Bader_charges_and_volumes_in_r²SCAN": "K +0.55 e and 12.4 Å³; Si +2.42 e and 5.5 Å³; C -2.13 e and 14.0 Å³", "elastic_dipole_eV": {"r²SCAN": [32.0, 32.0, 34.9, 4.8, 4.8, 9.4], "HSE06": [32.0, 32.0, 34.6, 4.6, 4.6, 9.0], "PBEsol": [29.8, 29.8, 31.7, 4.3, 4.3, 8.4]}, "relaxation_volume_Å3": {"r²SCAN": 23.3, "HSE06": 22.7, "PBEsol": 22.0}, "relaxation_volume_with_the_Fermi_level_at_the_conduction_band_Å3": {"r²SCAN": 22.9, "HSE06": 22.3, "PBEsol": 21.4}}, "hop": {"largest_moves_between_its_ends": "C by (-0.6, -0.6, 0.7) Å and K by (0.6, 0.6, -0.3) Å", "barrier_eV": {"r²SCAN": 1.57, "HSE06": 1.65, "PBEsol": 1.39}, "migration_dipole_eV": {"r²SCAN": [3.5, 3.5, 6.3, 4.8, 4.8, 9.4], "HSE06": [3.7, 3.7, 6.3, 4.6, 4.6, 9.0], "PBEsol": [3.7, 3.7, 5.6, 4.3, 4.3, 8.4]}, "migration_volume_Å3": {"r²SCAN": 3.1, "HSE06": 3.2, "PBEsol": 3.1}, "slopes_of_the_barrier": {"meV_per_%_of_biaxial_strain": {"(0 0 1)": {"r²SCAN": -29, "HSE06": -31, "PBEsol": -34}, "(0 1 0), (1 0 0)": {"r²SCAN": -76, "HSE06": -75, "PBEsol": -67}}, "meV_per_%_of_strain_under_uniaxial_stress": {"[1 1 0]": {"r²SCAN": -104, "HSE06": -102, "PBEsol": -97}, "[1 -1 0]": {"r²SCAN": 73, "HSE06": 69, "PBEsol": 61}, "[1 0 -1], [0 1 -1]": {"r²SCAN": 5, "HSE06": 4, "PBEsol": 5}, "[0 1 1], [1 0 1]": {"r²SCAN": -85, "HSE06": -84, "PBEsol": -76}}}, "classical_rates_with_an_assumed_prefactor_of_1e13_per_s": {"at_400_°C": {"log10_of_hops_per_s": {"r²SCAN": 1.2, "HSE06": 0.7, "PBEsol": 2.6}, "factor_at_1_GPa_of_pressure": {"r²SCAN": 0.71, "HSE06": 0.71, "PBEsol": 0.71}, "range_of_the_methods_in_decades": 1.9}, "at_1000_°C": {"log10_of_hops_per_s": {"r²SCAN": 6.8, "HSE06": 6.5, "PBEsol": 7.5}, "factor_at_1_GPa_of_pressure": {"r²SCAN": 0.84, "HSE06": 0.84, "PBEsol": 0.84}, "range_of_the_methods_in_decades": 1.0}}}, "agreement_of_the_methods": "Each of the defect's volumes and slopes has 3 methods. Of the 10 that aren't close to zero, they agree on every sign, and their range is a median 7% of the largest size.", "series_in_r²SCAN": {"hydrostatic_pressure": {"volume_change_%": [-1.5, 0.0, 1.5], "pressure_GPa": [3.5, 0.0, -3.29], "lowest_form": {"mean_distance_from_K_to_its_1_nearest_C_Å": [1.999, 2.006, 2.013]}, "saddle": {"mean_distance_from_K_to_its_1_nearest_C_Å": [2.184, 2.194, 2.205]}, "barrier_eV": [1.639, 1.572, 1.506]}, "biaxial_strain_on_(0 0 1)_unless_another_is_named": {"strain_%": [-2.0, -1.0, 0.0, 1.0, 2.0], "stress_GPa": [-9.86, -4.76, 0.0, 4.44, 8.59], "volume_change_per_unit_strain": 1.35, "lowest_form": {"mean_distance_from_K_to_its_1_nearest_C_Å": [1.996, 2.0, 2.006, 2.014, 2.025]}, "saddle": {"plane": ["(0 0 1)", "(0 0 1)", null, "(0 1 0)", "(0 1 0)"], "mean_distance_from_K_to_its_1_nearest_C_Å": [2.154, 2.176, 2.194, 2.198, 2.201]}, "barrier_eV": [1.618, 1.599, 1.572, 1.498, 1.427]}, "uniaxial_stress_along_[1 1 0]_unless_another_is_named": {"strain_%": [-1.0, 0.0, 1.0], "stress_GPa": [-5.02, 0.0, 4.75], "volume_change_per_unit_strain": 0.72, "lowest_form": {"direction": ["[1 1 0]", null, "[1 -1 0]"], "mean_distance_from_K_to_its_1_nearest_C_Å": [2.005, 2.006, 2.014]}, "saddle": {"direction": ["[1 -1 0]", null, "[1 1 0]"], "mean_distance_from_K_to_its_1_nearest_C_Å": [2.191, 2.194, 2.208]}, "barrier_eV": [1.663, 1.572, 1.627]}}, "run_times": ["r²SCAN relaxation and search for lower states of the perfect supercell, in the DFT code (256 atoms): 128 s on 8 vCPUs (AMD EPYC).", "r²SCAN relaxation and search for lower states, in the DFT code (257 atoms): 498 s on 8 vCPUs (AMD EPYC).", "r²SCAN relaxations and searches for lower states under strain of the perfect supercell, in the DFT code, 5 runs (256 atoms): 185 to 572 s each on 8 vCPUs (AMD EPYC).", "r²SCAN relaxations and searches for lower states under strain, in the DFT code (257 atoms): 4,563 s on 8 vCPUs (Intel Xeon).", "r²SCAN saddle search and search for lower states, in the DFT code (257 atoms): 1,668 s on 8 vCPUs (AMD EPYC).", "r²SCAN saddle searches and searches for lower states under strain, in the DFT code (257 atoms): 2,406 s on 8 vCPUs (AMD EPYC).", "HSE06 relaxation and search for lower states of the perfect supercell, in the DFT code (256 atoms): 32 s on one H200.", "HSE06 relaxation and search for lower states, in the DFT code (257 atoms): 28 s on one H100.", "HSE06 saddle search and search for lower states, in the DFT code (257 atoms): 47 s on one H100.", "PBEsol relaxation and search for lower states of the perfect supercell, in the DFT code (256 atoms): 73 s on 8 vCPUs (AMD EPYC).", "PBEsol relaxation and search for lower states, in the DFT code (257 atoms): 169 s on 8 vCPUs (AMD EPYC).", "PBEsol saddle search and search for lower states, in the DFT code (257 atoms): 254 s on 8 vCPUs (AMD EPYC)."]}